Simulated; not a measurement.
{"formula": "NbSeCl3", "space_group": "P2/c", "property": "point defect", "of": {"defect": "Cl vacancy", "site": ["Cl", "4g", 0.3612, 0.2905, 0.0673]}, "method": {"name": "DD-RSH-CAM supercell at one k-point, with the atoms held where r²SCAN+rVV10 left them after a search in PBEsol, and corrected for its size", "program": "VASP 6.6.1, with our DFT code for the band gap and the permittivities, and pydefect 0.10.1 for the correction", "known_error": "Seven anion vacancies' levels were 0.2 eV from measured ones on average."}, "notes": ["Charges from +3 to −1 were calculated, in a supercell of 80 atoms whose images lie 13.4 Å apart. There, at one mean-value k-point, away from Γ, VASP relaxed nine defect structures with PBEsol, and then, with r²SCAN+rVV10, the best at each charge that the defect held. A relaxation stops, often at its first step in the second functional, once it is predicted to gain under 4 meV more in the first or 8 meV in the second, and that gain is counted. One that runs out of steps may have up to 50 meV left. The size correction (after Kumagai and Oba) uses a static permittivity of 4.6 to 8.7 by axis. Of three sites it is on the one that is lowest at a charge of +1, by 0.41 and 0.57 eV in PBEsol. Its other charges were started only there, and on another site its levels may differ.", "VASP then ran DD-RSH-CAM on three of the defect's structures and on the perfect cell, with the atoms held. Those are the states that were stable in r²SCAN or might become so, and the hybrid hasn't tested any other charge. The valence-band top is the perfect cell's highest level, moved by r²SCAN's step from its k-point to the true top, and the gap of 2.7 eV is DD-RSH-CAM's by our DFT code. DD-RSH-CAM's share of exact exchange falls from 100% at short range to 21% at long range, which is the inverse of the crystal's electronic permittivity, and is half way between at 0.4 Å. Where a band edge is made of d levels whose shell isn't full, DD-RSH-CAM's gap can be far too wide: by 1 to 3 eV in the monoxides from MnO to NiO (Liu et al., 2020, J. Phys.: Condens. Matter 32, 015502). In our tests it is 0.7 eV too wide in TiO₂, whose shell is empty, and in LiCoO₂, whose cobalt has no moment, it is 6.5 eV where HSE06 gives 4.2."], "caution": "Some of these results are doubtful; see the notes after them.", "values": {"stable_charges": null, "transition_levels": null}, "structure": {"cell": {"a": 6.255, "b": 6.715, "c": 11.932, "beta": 98.67}, "sites": [["Nb", "4g", 0.0732, 0.145, 0.1459], ["Se", "4g", 0.1719, 0.429, 0.3016], ["Cl", "4g", 0.1563, 0.1793, 0.5446], ["Cl", "4g", 0.2508, 0.0507, 0.8046], ["Cl", "4g", 0.3612, 0.2905, 0.0673]], "relaxed_in": "r²SCAN+rVV10", "starting_structure": "a measured one from the Crystallography Open Database"}, "ground_state": {"method": "r²SCAN+rVV10", "program": "our DFT code", "energy_above_hull_meV_per_atom": 0, "magnetic_order": "none"}, "notes_on_the_results": {"notes": ["Its levels in DD-RSH-CAM aren't settled, since not every run finished soundly.", "Counting from the valence-band top, the study from r²SCAN+rVV10's energies, in HSE06's gap of 1.8 eV, has (+1/0) at 0.75 eV. That puts (+1/0) 1.06 eV below HSE06's conduction-band bottom.", "These further numbers aren't settled. By DD-RSH-CAM's own states, at +1 and 0, (+1/0) lies 0.91 eV above the valence-band top.", "The remaining notes are on the crystal's structure and ground state.", "At its size, the gap in r²SCAN+rVV10 is typically 20 to 40% too narrow, by our tests, and can be under half the real one."]}, "run_times": {"this_property": ["Our DFT code, r²SCAN DFPT permittivity and Born charges with their ground state (20 atoms, 48 k-points, further k-points of its own for the field's response): 44 s on 16 vCPUs (AMD EPYC).", "Our DFT code, RPA@r²SCAN dielectric matrix at one q-point with its ground state (20 atoms, 2 k-points, 2,067 empty bands, 150 eV screening cutoff): 1.7 min on 16 vCPUs (AMD EPYC).", "Our DFT code, DD-RSH-CAM single point (20 atoms, 36 k-points): 2.7 min on 32 vCPUs (AMD EPYC).", "Our DFT code, DD-RSH-CAM's screened stand-in single point with band energies (20 atoms, 36 k-points, bands at 2 k-points): 3.6 min on 32 vCPUs (AMD EPYC).", "Our DFT code, r²SCAN single point (20 atoms, 24 k-points): 12 s on 4 vCPUs (AMD EPYC).", "Our DFT code, r²SCAN single point (20 atoms, 90 k-points): 11 s on 16 vCPUs (AMD EPYC).", "Our DFT code, r²SCAN single point with band energies, 2 runs (20 atoms, 24 k-points): 15 s (bands at 33 k-points) and 19 s (bands at 76 k-points) on 16 vCPUs (AMD EPYC).", "Our DFT code, r²SCAN single point with band energies (20 atoms, 24 k-points, bands at 8 k-points): 16 s on 4 vCPUs (AMD EPYC).", "Our DFT code, HSE06 single point with band energies (20 atoms, 36 k-points, bands at 2 k-points): 4.6 min on 32 vCPUs (AMD EPYC).", "Our DFT code, r²SCAN single point with band energies (20 atoms, 50 k-points, bands at 4 k-points): 8 s on 16 vCPUs (AMD EPYC).", "Our DFT code, r²SCAN DFPT Γ-point phonons, permittivity and Born charges with their ground state (20 atoms, 48 k-points, further k-points of its own for the field's response): 2.5 min on 16 vCPUs (AMD EPYC).", "pydefect, finite-size charge corrections, 10 runs: 2 to 3 s each on 4 vCPUs (AMD EPYC), summing to 26 s.", "Its runs, timed or not, include those on the perfect crystal, and the semilocal search for the defect's structures."]}}